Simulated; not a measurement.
{"formula": "Ni6PdPt5", "space_group": "Immm", "property": "magnetocrystalline anisotropy and orbital moments", "method": {"name": "r²SCAN with spin–orbit coupling, in the projected form, by second variation, summed by tetrahedra, without the spins' canting", "program": "dft", "known_error": "On 20 ferromagnetic metals in our tests, given their measured structures and orders, it had the measured easy direction for 16 and the anisotropy constant within a factor of two for 10, but another order can reverse its sign. r²SCAN has no unique form for spins that can tilt. On 60 random magnets with small cells, in the DFT code but with smearing, older PAW data and coarser k-meshes, the spin–orbit part in its multicollinear form, which we trust less, differed from the projected form's by a median of 21%, and had the other sign for 6."}, "notes": ["The anisotropy field is 2K/M, the magnetic hardness is √(K/μ₀M²), and the bound on the energy product is for a coercivity as large as that field.", "With so heavy an element, second variation can be a third off a self-consistent result.", "The anisotropy is for 0 K, and includes the dipolar energy. We haven't tested the orbital moments against measurements.", "An element's sites are numbered as they come in the structure.", "The remaining notes are on the crystal's structure and ground state.", "r²SCAN can give a metal moments that are too large, or that the real one lacks, and can choose the wrong order."], "values": {"anisotropy_constant_MJ_per_m3": 2.18, "anisotropy_energy_meV_per_magnetic_atom": 0.36, "easy_axis": "b", "hard_axis": "c", "direction_is_clear_of_the_k_point_error": true, "anisotropy_field_T": 9.5, "magnetic_hardness_parameter": 2.88, "bound_on_the_energy_product_kJ_per_m3": 66, "spin_magnetisation_T": 0.57, "orbital_moments_μB": {"spins along b": {"Ni1": 0.062, "Ni2": 0.054, "Pd": 0.004, "Pt1": 0.09, "Pt2": 0.108, "Pt3": 0.09}, "spins along a": {"Ni1": 0.02, "Ni2": 0.028, "Pd": 0.026, "Pt1": 0.114, "Pt2": 0.124, "Pt3": 0.108}}}, "structure": {"cell": {"a": 3.832, "b": 7.137, "c": 11.479}, "sites": [["Ni", "4g", 0, 0.2501, 0], ["Ni", "8l", 0, 0.2498, 0.333], ["Pd", "2b", 0, 0.5, 0.5], ["Pt", "2c", 0.5, 0.5, 0], ["Pt", "4i", 0, 0, 0.1662], ["Pt", "4j", 0.5, 0, 0.333]], "relaxed_in": "r²SCAN", "starting_structure": "a calculated one from the Alexandria database"}, "ground_state": {"method": "r²SCAN", "program": "dft", "energy_above_hull_meV_per_atom": 10, "magnetic_order": "ferromagnetic"}, "notes_on_the_results": {"notes": ["Spin–orbit coupling is added to the collinear state by second variation. In r²SCAN the spin moments within atomic spheres are Ni1 0.98, Ni2 0.98, Pd 0.34, Pt1 0.41, Pt2 0.40, Pt3 0.40 μB. The magnetic atoms are taken to be those of Ni1 and Ni2.", "The easiest direction is b. Spins along a cost 0.356 meV per magnetic atom more, and along c, the hardest, 0.405. The barrier between the first two is K = 2.18 MJ/m³, to within about 0.16 from the k-points and how they are summed.", "In meV per magnetic atom, the energy along a less that along b is made of +0.375 from spin–orbit coupling in second variation with smearing, −0.018 from removing the smearing and −0.001 from the dipolar fields between the atoms (without a sample's shape). Half the change in each element's spin–orbit energy is Ni +0.439, Pd −0.025, Pt −0.034. That splits what two elements cause together equally between them, and would add up to the first part if second order were exact.", "Orbital moments are means over a site's atoms, projected on orthogonalised (Löwdin) atomic orbitals, in second variation, and positive where parallel to the atom's spin.", "The dipolar part is summed over the spin density of the run without spin–orbit coupling. It leaves out each atom's field on itself, taking an atom to be all the points that lie nearest to it.", "In its projected form, r²SCAN sees the spin density only along the direction that is being tested, so a tilt of the spins away from that direction has no exchange field. Symmetry lets the spins cant when they lie along some of these directions. The projected form leaves out the energy of that canting, which can exceed the whole anisotropy, and reverse its sign.", "The finest k-mesh has 9,720 points. The directions' energies are summed on it by tetrahedra, which have no smearing but converge more slowly with the k-mesh. The density, the spin and orbital moments and the elements' shares have a Gaussian smearing of 0.1 eV. The PAW data and the cutoff, of 627 eV, are the defaults of the DFT code."]}, "run_times": {"this_property": ["r²SCAN single point (12 atoms, 360 k-points, spin-polarised): 34 s on 8 vCPUs (Intel Xeon).", "NumPy and SciPy, dipolar sum over the spin density: 4 s on 8 vCPUs (Intel Xeon).", "r²SCAN single point with force-theorem magnetic anisotropy, continued from the converged state, 2 runs (12 atoms, 360 k-points, spin-polarised): 4.9 min (2,880-point k-mesh for the non-self-consistent bands) and 14 min (9,720-point k-mesh for the non-self-consistent bands) on 8 vCPUs (Intel Xeon).", "Together these used 2.6 vCPU-hours."]}}